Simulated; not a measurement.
{"formula": "Rb2Ce2Te5", "space_group": "Cmce", "property": "relaxed structure and formation energy", "method": {"name": "r²SCAN+rVV10", "program": "dft", "known_error": "On compounds with a large volume per atom in our tests, it missed measured formation enthalpies by 0.06 eV per atom and volumes by 1.7% on average. Its competing phases and elements may have used any of our builds. Put on one zero, their energies agreed within 0.13 meV per atom in nine of ten, but about one magnetic run in fifty ended in another state."}, "notes": ["A learned potential took the relaxation's first steps, and DFT finished it. No distortion of lower symmetry was looked for, except any that an order of spins or orbitals brings, so the crystal may be unstable against one.", "The values with spin–orbit coupling rest on a further run, with no atom moved. All the others leave it out.", "The hull is built from a list of measured and predicted phases of these elements, in the same method. Most of those were relaxed by a learned potential and then loosely by DFT, which in a few left the potential's cell as it was.", "A label such as Te1 counts that element's sites, in the structure's order.", "The formation energy is relative to bcc Rb, fcc Ce and trigonal Te.", "Our list of phases has no other structure of this formula, so none was compared.", "r²SCAN leaves the 4f electron of trivalent Ce at the Fermi level, which can make an insulator a metal. A partly filled 4f shell has several states in r²SCAN, and a calculation can end in one that is up to 0.1 eV per atom above the lowest.", "This is the lowest state found from 12 collinear starts.", "Its two gaps alone don't show whether spin–orbit coupling has inverted the bands.", "With spin–orbit coupling a gap in r²SCAN+rVV10 is usually too narrow, unless the bands are inverted, so it needn't be nearer the real one than the gap without."], "caution": "Some of these results are doubtful; see the notes after them.", "values": {"formation_energy_eV_per_atom": -1.383, "energy_above_hull_meV_per_atom": 106, "cohesive_energy_eV_per_atom": 3.92, "band_gap_eV": 0.27, "gap_is_direct": true, "least_direct_gap_eV": 0.27, "density_g_per_cm3": 5.57, "volume_Å3_per_atom": 36.07, "magnetic_order": "none", "formation_energy_with_spin_orbit_eV_per_atom": -1.391, "band_gap_with_spin_orbit_eV": 0.12, "least_direct_gap_with_spin_orbit_eV": 0.12, "dimensions_of_bonding": 3, "is_polar": false, "nearest_neighbours_Å": {"Ce–Te": 3.1, "Rb–Te": 3.62}, "neighbours": {"Rb": "7 Te (1 at 3.62, 2 at 3.65 and 4 at 3.67 Å)", "Ce": "8 Te (2 at 3.10, 2 at 3.23 and 4 at 3.29 Å) and 1 Ce at 3.87 Å", "Te1": "4 Ce at 3.23 Å and 2 Rb at 3.62 Å", "Te2": "3 Ce (1 at 3.10 and 2 at 3.29 Å) and 3 Rb (1 at 3.65 and 2 at 3.67 Å)"}, "lowest_mixture_of_other_formulas": [{"formula": "RbCeTe2", "space_group": "R-3m", "share_of_atoms": 0.711, "formation_energy_eV_per_atom": -1.664, "structure_is_from": "the Materials Project"}, {"formula": "CeTe3", "space_group": "Cmcm", "share_of_atoms": 0.178, "formation_energy_eV_per_atom": -1.173, "structure_is_from": "the Materials Project"}, {"formula": "Rb2Te3", "space_group": "Pnma", "share_of_atoms": 0.111, "formation_energy_eV_per_atom": -0.872, "structure_is_from": "the Materials Project"}], "energy_above_that_mixture_meV_per_atom": 106}, "structure": {"cell": {"a": 17.632, "b": 8.578, "c": 8.586}, "sites": [["Rb", "8d", 0.2053, 0, 0], ["Ce", "8f", 0, 0.1595, 0.3406], ["Te", "4a", 0, 0, 0], ["Te", "16g", 0.1133, 0.1454, 0.6453]], "relaxed_in": "r²SCAN+rVV10", "before_relaxation": {"source": "a calculated one from the Alexandria database", "space_group": "Cmce", "cell": {"a": 17.997, "b": 8.628, "c": 8.64}, "sites": [["Rb", "8d", 0.2049, 0, 0], ["Ce", "8f", 0, 0.1592, 0.3408], ["Te", "4a", 0, 0, 0], ["Te", "16g", 0.1114, 0.1446, 0.6446]]}}, "notes_on_the_results": {"notes": ["With a gap as narrow as this crystal's, r²SCAN+rVV10 can put the wrong valley lowest, as it does in Ge.", "Through its 8 Te, Ce shares faces with 5 Ce, and corners with 2 Ce. That count leaves out Rb.", "The band gap is direct, at the zone-boundary point k = (1, 0, 0). Here k is in the reciprocal axes of the conventional cell.", "In r²SCAN+rVV10, a gap as narrow as this crystal's is often half the real one, or less.", "Its Ce comes out tetravalent, with no moment, which is doubtful in a compound without N, O, F or Cl: in our tests Ce was trivalent in all 30 such compounds that had a gap and a measured structure, though most of their formulas ask for that. So the real crystal, if it exists, may have moments on Ce, and then a narrower gap or none, whatever the method's usual error."]}, "run_times": {"relaxation_and_ground_state": ["The learned potential PET-MAD, first guess at the structure, which DFT may not use (18 atoms): 15 s on 4 vCPUs (AMD EPYC).", "r²SCAN+rVV10 single point, 14 runs: from 8 s (18 atoms, 3×3×3 k-mesh, spin-polarised, light settings) to 58 s (36 atoms, 16 k-points, spin-polarised, light settings) on 16 vCPUs (Intel Xeon), summing to 5.8 min.", "r²SCAN+rVV10 single point, 4 runs (18 atoms): from 23 s (3×3×3 k-mesh, light settings) to 47 s (32 k-points, light settings) on 4 vCPUs (Intel Xeon), summing to 2.1 min.", "r²SCAN+rVV10 relaxation, 5 runs: from 17 s (18 atoms, 36 k-points, 6 steps) to 2.7 min (36 atoms, 54 k-points, spin-polarised, 2 steps) on 16 vCPUs (Intel Xeon), summing to 6.0 min.", "r²SCAN+rVV10 single point with band energies, 2 runs (18 atoms, 36 k-points): 13 s (bands at 8 k-points) and 35 s (bands at 63 k-points) on 16 vCPUs (Intel Xeon).", "r²SCAN+rVV10+SOC single point with band energies, 2 runs (18 atoms, 3×3×3 k-mesh): 27 s (with a search for the band edges over many further k-points) and 49 s (bands at 11 k-points) on 16 vCPUs (Intel Xeon).", "Together these used 3.8 vCPU-hours."]}}